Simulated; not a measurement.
{"formula": "(C4H10N2)(C6H6O2)", "space_group": "P-1", "property": "large polarons", "method": {"name": "r²SCAN+rVV10, by Fröhlich's model and Feynman's solution of it, from the band masses, the Born charges and the vibrations at Γ, with the response to a field in r²SCAN", "program": "dft", "known_error": "In our tests on six simple semiconductors and halides, the electrons' coupling lay within 20% of the value that follows from measurements in five (listed by Devreese, arXiv:cond-mat/0004497) and was half of it in CuCl (whose measured phonon we took from memory), and holes, edges of d or f bands and compounds of Pb, Bi or Po weren't tested."}, "notes": ["Masses are in electron masses, at the polar phonons' energy from each band edge, and α is the Fröhlich coupling. The model leaves out short-range forces, which can trap a carrier whatever its α.", "Here k is in the reciprocal vectors of the cell that is given.", "The remaining notes are on the crystal's structure and ground state.", "In a crystal of molecules, the gap in r²SCAN+rVV10 was typically 35 to 45% narrower than by G₀W₀ in our tests."], "structure": {"cell": {"a": 5.445, "b": 6.756, "c": 7.116, "alpha": 100.19, "beta": 113.47, "gamma": 90.13}, "sites": [["C", "2i", -0.0051, 0.2114, 0.0713], ["C", "2i", 0.1407, 0.1325, 0.9332], ["C", "2i", 0.3501, 0.5237, 0.6204], ["C", "2i", 0.3847, 0.6831, 0.5295], ["C", "2i", 0.4648, 0.3436, 0.5915], ["H", "2i", 0.0977, 0.3529, 0.1758], ["H", "2i", 0.1615, 0.0503, 0.3055], ["H", "2i", 0.1333, 0.237, 0.8303], ["H", "2i", 0.2097, 0.7589, 0.0271], ["H", "2i", 0.1831, 0.8716, 0.6522], ["H", "2i", 0.2319, 0.5407, 0.7132], ["H", "2i", 0.352, 0.1193, 0.0316], ["H", "2i", 0.4331, 0.2179, 0.6573], ["O", "2i", 0.2832, 0.8635, 0.5557], ["N", "2i", 0.0245, 0.9332, 0.8026]], "relaxed_in": "r²SCAN+rVV10", "starting_structure": "a measured one from the Crystallography Open Database"}, "values": {"electron_frohlich_coupling": 2.69, "electron_polaron_binding_meV": 173, "electron_polaron_mass_m_e": 6.7, "hole_frohlich_coupling": 3.81, "hole_polaron_binding_meV": null, "hole_polaron_mass_m_e": null, "mean_longitudinal_polar_phonon_meV": 63}, "ground_state": {"method": "r²SCAN+rVV10", "program": "dft", "energy_above_hull_meV_per_atom": 145, "magnetic_order": "none"}, "notes_on_the_results": {"notes": ["ε∞ is 2.76 and ε₀ is 3.55, and 1/ε∞ − 1/ε₀, as a mean over directions, is 0.0786. The longitudinal polar modes that screen most lie between 18 and 322 meV. One mean stands for them only roughly.", "Electrons, at a point near k = (0.51, 0.23, −0.31): the conductivity mass is 2.8, and α uses ⟨√m⟩² = 4.1. Summed over the polar modes, α is 2.69, and with a mean phonon of 62 meV the length √(ħ/2mω) is 3.9 Å. The polaron is bound by 173 meV, and its mass is 6.7. With the band's anisotropy, the coupling adds to the polaron's mass, to first order, as α = 4.16 would in a round band. By direction and band, the masses run from about 1.0 to 29 or more, so one mass stands for them only roughly. So heavy a carrier, with so short a length, may really be a small polaron, which this model doesn't describe.", "Holes, at the zone-boundary point k = (0.5, 0, −0.5): the conductivity mass is 8.0, and α uses ⟨√m⟩² = 7.9. Summed over the polar modes, α is 3.81, and with a mean phonon of 62 meV the length √(ħ/2mω) is 2.8 Å. The polaron is bound by 249 meV, and its mass is 25. With the band's anisotropy, the coupling adds to the polaron's mass, to first order, as α = 4.99 would in a round band. By direction and band, the masses run from about 2.9 to 35 or more, so one mass stands for them only roughly. The polaron's binding and mass count as no value, and α is rough, since the length is too short for a model that treats the crystal as a continuum. Many carriers would lie further from the edge than the band was followed, so the conductivity mass and the polaron's mass are rough.", "Each band within 0.12 eV of an edge is calculated out to 0.4 Å⁻¹ from it, and interpolated smoothly between the calculated directions. The conductivity mass is from the carriers' mean squared speed in those bands, by Boltzmann's weights. Their kT is set to two fifths of the phonons' energy, so that a parabolic band's current would be carried at that energy.", "For the coupling and the range of masses, a band is taken as a parabola in each direction, which understates α and the polaron's mass where it flattens further out. Where it doesn't reach the phonons' energy, the parabola is fitted where it comes nearest to that, and is rough. In the coupling, a split-off band counts by its Boltzmann factor at 300 K, or is left out if it's over 0.04 eV away and flat in some direction. A polaron's mass is the conductivity mass times the factor that Feynman's whole solution gives for the ellipsoid that best fits its band."]}, "run_times": {"this_property": ["r²SCAN+rVV10 finite-difference Γ-point phonons with their ground state (30 atoms, 48 k-points): 2.0 min on 16 vCPUs (AMD EPYC).", "r²SCAN DFPT permittivity and Born charges with their ground state (30 atoms, 48 k-points, further k-points of its own for the field's response): 13 s on 16 vCPUs (Intel Xeon).", "r²SCAN+rVV10 single point with band energies, 3 runs (30 atoms, 48 k-points): from 4 s (bands at 1 k-point) to 13 s (bands at 189 k-points) on 16 vCPUs (Intel Xeon), summing to 30 s.", "r²SCAN+rVV10 single point with band energies (30 atoms, 48 k-points, bands at 393 k-points): 16 s on 16 vCPUs (Intel Xeon).", "Together these used 49 vCPU-minutes."]}}